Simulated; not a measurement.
{"material": "amorphous Al₅₀Si₅₀ oxynitride with 19% N", "family": "silicate glasses and oxynitrides", "design": {"base": "Si", "second": "Al", "second_percent": 50, "third": null, "third_percent": 0, "fourth": null, "fourth_percent": 0, "nitrogen": 19}, "nominal_atomic_percent": {"Al": 19.24, "N": 11.69, "O": 49.82, "Si": 19.24}, "method": "One cell of this glass, which learned potentials quenched from the melt and DFT then relaxed. One cell's values scatter about the glass's. Springs kept the hot anions from pairing. So fast a quench leaves more disorder than a real glass has, and the composition may really crystallise or unmix. VASP then calculated the cells in r²SCAN+rVV10 at one k-point, without spin. A learned potential proposes how the ions follow a strain or a field, and directions in which it slides are pinned. That can leave one cell's modulus a fifth too high. The moduli are Voigt's averages, an upper bound. Neighbours are counted within 1.32 times the cation's usual distance to its three nearest anions, and their means are over the cations. The mean bond length averages each kind of bond's median. The formation energy is from the elements' crystals and molecules, with no correction. The electrons' responses are plain r²SCAN's. The spectrum is of independent electrons on a finer mesh, with the empty bands raised by HSE06's shift. Tauc's line is fitted where α is 30,000 to 200,000 per cm, and no gap is given where it ends well below the cells' lowest transitions. The index is at 633 nm, from ε∞ in a finite field, with that spectrum's dispersion.", "check_against_measurements": {"summary": "Against measurements on dense films and bulk glasses of oxides and oxynitrides, this method's mean error, and its root-mean-square error in a change, were: density 1% low and 5% (45 cases); Young's modulus 18% low and 21% (29 cases); index 1% high and 3% (34 cases); dielectric constant κ 3% low and 37% (76 cases); Tauc gap 13% low and 23% (31 cases, and 1 with no value). Over amorphous materials of all sorts, they were 1% high and 2% for 50 bond lengths, and 1% high and 13% for 53 coordination numbers. No formation energy or thermal conductivity was compared.", "properties": {"density": {"bar": "met", "least_change_taken_as_resolved": "12%"}, "Young's modulus": {"bar": "missed, with an error in a change of 21% (23% among films), against a bar of 11% and 64% for predicting no change", "least_change_taken_as_resolved": "26%"}, "refractive index": {"bar": "missed, with an error in a change of 4.1% among films, against a bar of 3.5% and 19% for predicting no change", "least_change_taken_as_resolved": "7%"}, "dielectric constant κ": {"bar": "missed, with an error in a change of 37% (45% among films), against a bar of 15% and 90% for predicting no change", "least_change_taken_as_resolved": "45%"}, "Tauc gap": {"bar": "missed, with an error in a change of 23%, against a bar of 9% and 39% for predicting no change", "least_change_taken_as_resolved": "26%"}, "mean bond length": {"bar": "missed, with an error in a change of 2.7% among films, against a bar of 2% and 22% for predicting no change", "least_change_taken_as_resolved": "4%"}, "mean coordination number": {"bar": "missed, with an error in a change of 13% (15% among films), against a bar of 10% and 69% for predicting no change", "least_change_taken_as_resolved": "17%"}}}, "atoms_in_the_cell": {"Al": 20, "N": 12, "O": 52, "Si": 20}, "density_g_per_cm3": 2.76, "youngs_modulus_gpa": 110.189, "mean_coordination": 4.15, "mean_bond_length_angstrom": 1.736, "formation_energy_ev_per_atom": -2.628, "static_dielectric_constant": 7.09, "refractive_index": 1.665, "tauc_gap_ev": 5.329, "bulk_modulus_gpa": 68.572, "shear_modulus_gpa": 44.713, "electronic_dielectric_constant": 2.726, "hse06_gap_between_levels_at_gamma_ev": 4.283, "failures": [], "structure_from_the_learned_potential": {"cubic_cell_side_angstrom": 10.832, "positions_angstrom": {"Al": [[0.739, 6.374, 2.73], [1.955, 1.408, 8.219], [4.963, 2.77, 0.568], [1.659, 2.712, 0.187], [10.281, 0.886, 9.385], [3.833, 9.736, 8.382], [2.844, 0.144, 0.179], [3.485, 10.801, 5.425], [10.663, 2.547, 4.256], [4.515, 2.208, 6.416], [3.946, 8.418, 0.258], [0.577, 8.797, 6.585], [1.922, 6.407, 5.534], [6.714, 2.182, 8.622], [8.988, 6.234, 2.116], [3.896, 7.773, 6.814], [6.653, 6.641, 3.964], [5.787, 10.642, 1.611], [6.528, 4.308, 2.951], [1.865, 5.059, 8.732]], "N": [[6.905, 2.734, 3.996], [6.844, 1.745, 6.662], [6.517, 10.692, 3.296], [10.431, 5.418, 1.313], [6.983, 10.097, 0.309], [1.034, 6.648, 9.523], [1.733, 4.404, 10.465], [7.32, 5.87, 2.449], [5.733, 4.775, 6.98], [3.614, 3.701, 5.771], [9.974, 7.223, 3.322], [8.671, 9.103, 4.341]], "O": [[1.71, 6.788, 1.36], [5.571, 5.205, 4.279], [3.37, 2.02, 0.3], [0.291, 2.707, 1.256], [6.511, 0.097, 8.499], [7.891, 6.205, 7.796], [8.591, 1.016, 1.219], [4.486, 6.807, 0.647], [3.103, 0.263, 9.146], [2.332, 8.988, 10.552], [4.888, 2.627, 8.21], [3.037, 1.143, 6.702], [8.788, 10.742, 7.198], [6.506, 2.154, 10.531], [1.96, 3.181, 7.936], [8.779, 1.859, 9.549], [4.105, 9.609, 6.626], [0.748, 9.162, 8.299], [7.389, 3.786, 8.602], [9.325, 1.74, 5.397], [6.001, 8.221, 4.0], [9.085, 9.157, 1.623], [2.641, 10.496, 3.999], [0.17, 10.303, 5.781], [6.453, 6.299, 9.971], [2.077, 8.057, 6.037], [3.073, 8.102, 8.402], [0.46, 9.463, 3.06], [4.983, 9.168, 9.642], [3.796, 6.397, 5.682], [1.532, 5.722, 4.055], [9.782, 3.683, 3.28], [7.445, 8.512, 8.944], [0.901, 3.033, 5.478], [8.237, 4.04, 6.075], [4.237, 9.998, 1.068], [1.477, 5.258, 6.816], [7.914, 6.61, 5.169], [5.481, 4.316, 1.443], [6.665, 9.891, 5.908], [9.689, 10.303, 10.2], [1.068, 1.454, 9.874], [10.305, 7.54, 6.076], [5.494, 7.444, 7.584], [4.775, 1.208, 4.865], [0.09, 1.157, 7.693], [4.962, 4.284, 10.063], [1.774, 0.281, 1.511], [5.353, 1.626, 2.038], [3.555, 5.301, 8.299], [8.547, 3.538, 0.922], [0.444, 1.156, 3.555]], "Si": [[7.419, 4.739, 7.311], [5.896, 1.393, 3.627], [5.433, 5.587, 0.208], [1.993, 3.732, 6.367], [7.206, 0.108, 6.961], [10.031, 3.759, 1.675], [1.386, 10.824, 3.032], [9.198, 7.51, 4.937], [6.979, 9.459, 4.345], [10.065, 0.562, 6.427], [1.047, 5.828, 0.205], [8.124, 2.176, 0.173], [1.621, 8.185, 9.25], [9.797, 8.944, 3.049], [4.779, 4.303, 8.385], [7.79, 2.599, 5.48], [6.543, 9.649, 9.623], [4.667, 5.012, 5.658], [6.743, 7.094, 8.521], [8.661, 10.321, 0.589]]}}, "structure_relaxed_by_dft": {"cubic_cell_side_angstrom": 10.813, "positions_angstrom": {"Al": [[0.735, 6.349, 2.719], [1.944, 1.409, 8.203], [4.954, 2.766, 0.57], [1.653, 2.702, 0.19], [10.265, 0.863, 9.364], [3.823, 9.724, 8.371], [2.839, 0.153, 0.173], [3.471, 10.778, 5.408], [10.635, 2.55, 4.244], [4.482, 2.199, 6.407], [3.939, 8.409, 0.262], [0.575, 8.785, 6.572], [1.947, 6.402, 5.509], [6.702, 2.162, 8.615], [8.959, 6.259, 2.097], [3.91, 7.766, 6.799], [6.628, 6.637, 3.948], [5.772, 10.627, 1.619], [6.529, 4.3, 2.942], [1.862, 5.044, 8.712]], "N": [[6.9, 2.737, 3.993], [6.845, 1.74, 6.648], [6.515, 10.681, 3.299], [10.398, 5.421, 1.306], [6.966, 10.06, 0.321], [1.025, 6.643, 9.492], [1.718, 4.397, 10.444], [7.292, 5.883, 2.422], [5.735, 4.769, 6.971], [3.606, 3.7, 5.753], [9.963, 7.196, 3.34], [8.644, 9.076, 4.334]], "O": [[1.698, 6.79, 1.35], [5.57, 5.19, 4.268], [3.363, 2.021, 0.3], [0.281, 2.707, 1.257], [6.506, 0.106, 8.493], [7.906, 6.192, 7.801], [8.585, 0.994, 1.224], [4.485, 6.805, 0.663], [3.102, 0.28, 9.125], [2.334, 8.986, 10.52], [4.876, 2.614, 8.187], [3.003, 1.137, 6.679], [8.786, 10.716, 7.186], [6.489, 2.136, 10.519], [1.961, 3.181, 7.919], [8.762, 1.834, 9.528], [4.098, 9.602, 6.615], [0.763, 9.175, 8.277], [7.37, 3.77, 8.6], [9.312, 1.734, 5.381], [5.968, 8.21, 4.012], [9.063, 9.096, 1.619], [2.648, 10.479, 3.965], [0.173, 10.281, 5.753], [6.449, 6.299, 9.96], [2.075, 8.05, 6.021], [3.075, 8.082, 8.38], [0.453, 9.447, 3.051], [4.97, 9.149, 9.626], [3.805, 6.393, 5.671], [1.544, 5.7, 4.038], [9.753, 3.694, 3.278], [7.452, 8.51, 8.924], [0.878, 3.033, 5.478], [8.247, 4.029, 6.082], [4.226, 9.994, 1.064], [1.492, 5.264, 6.795], [7.884, 6.583, 5.159], [5.473, 4.305, 1.451], [6.652, 9.858, 5.92], [9.669, 10.262, 10.18], [1.061, 1.449, 9.855], [10.263, 7.54, 6.094], [5.504, 7.444, 7.566], [4.769, 1.202, 4.869], [0.098, 1.153, 7.676], [4.972, 4.272, 10.052], [1.749, 0.283, 1.488], [5.339, 1.631, 2.044], [3.559, 5.297, 8.3], [8.516, 3.521, 0.924], [0.441, 1.16, 3.55]], "Si": [[7.42, 4.73, 7.312], [5.89, 1.395, 3.627], [5.435, 5.578, 0.225], [1.988, 3.729, 6.349], [7.202, 0.109, 6.951], [10.002, 3.763, 1.668], [1.377, 10.807, 3.013], [9.168, 7.491, 4.946], [6.957, 9.447, 4.349], [10.056, 0.562, 6.408], [1.038, 5.825, 0.19], [8.107, 2.154, 0.174], [1.622, 8.174, 9.226], [9.776, 8.912, 3.054], [4.782, 4.295, 8.376], [7.781, 2.599, 5.474], [6.53, 9.631, 9.61], [4.671, 5.001, 5.648], [6.748, 7.087, 8.511], [8.642, 10.276, 0.594]]}}, "run_times": ["melt and quench on the learned potential PET-MAD-S 1.6, 6 runs (99 to 104 atoms): 3,065 to 6,765 s each on 4 vCPUs (AMD EPYC, Intel Xeon).", "r²SCAN+rVV10 relaxation in VASP, 6 runs (99 to 104 atoms): 177 to 472 s each on 16 vCPUs (AMD EPYC, Intel Xeon).", "r²SCAN response to a field in VASP, 4 runs (101 to 104 atoms): 472 to 758 s each on 16 vCPUs (AMD EPYC, Intel Xeon).", "r²SCAN+rVV10 force constants in VASP, 4 runs (101 to 104 atoms): 546 to 703 s each on 16 vCPUs (AMD EPYC, Intel Xeon).", "r²SCAN+rVV10 elastic constants in VASP, 6 runs (99 to 104 atoms): 473 to 816 s each on 16 vCPUs (Intel Xeon).", "HSE06 levels in VASP, 4 runs (101 to 104 atoms): 78 to 156 s each on 16 vCPUs (AMD EPYC, Intel Xeon).", "r²SCAN optical spectrum in VASP, 4 runs (101 to 104 atoms): 333 to 473 s each on 16 vCPUs (Intel Xeon)."]}